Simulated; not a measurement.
{"formula": "BaSrZnF6", "space_group": "P-31c", "property": "refractive index and optical absorption", "method": {"name": "r²SCAN by independent particles, moved to HSE06's gap, without excitons, local fields, phonons or spin–orbit coupling", "program": "dft", "known_error": "In our tests on 54 crystals with direct gaps over 1.2 eV, it missed the refractive index measured below the gap by 3% on average, while Abbe numbers were about a quarter too high, and absorption near the edge was often only half the measured."}, "notes": ["The onsets rest on HSE06's gap, which is too narrow in such halides, and leave out excitons, which lower a real edge and so take back part of that error. In our tests on five, that gap lay from 1.5 eV under the measured edge of absorption to 0.3 above it.", "The remaining notes are on the crystal's structure and ground state.", "The gap of a halide in r²SCAN is typically 25 to 35% too narrow, by our tests."], "structure": {"cell": {"a": 5.899, "c": 10.711}, "sites": [["Ba", "2b", 0, 0, 0], ["Sr", "2c", "1/3", "2/3", 0.25], ["Zn", "2d", "2/3", "1/3", 0.25], ["F", "12i", 0.0457, 0.3807, 0.6427]], "relaxed_in": "r²SCAN", "starting_structure": "a calculated one from the Alexandria database"}, "values": {"refractive_index_at_long_wavelengths": 1.44, "electronic_permittivity": 2.07, "refractive_index_at_589_nm": 1.44, "refractive_index_at_589_nm_by_polarisation": {"across c": 1.45, "along c": 1.44}, "birefringence_at_long_wavelengths": 0.012, "birefringence_at_589_nm": 0.012, "abbe_number": 94, "onset_of_direct_absorption_at_1_per_μm_eV": 8.53, "onset_above_band_gap_eV": 1.08, "onset_of_direct_absorption_at_10_per_μm_eV": 9.07, "direct_absorption_at_589_nm_per_μm": 0, "efficiency_of_an_ideal_solar_cell_0.5_μm_thick_by_direct_absorption_percent": 0.0}, "ground_state": {"method": "r²SCAN", "program": "dft", "energy_above_hull_meV_per_atom": 111, "magnetic_order": "none"}, "notes_on_the_results": {"notes": ["Every transition is moved up by 1.64 eV, which makes the least direct gap 7.45 eV, as in HSE06. That is also its band gap.", "The transition across r²SCAN's least direct gap, at Γ, is forbidden or nearly so: its Kane energy 2|p|²/m is under 0.01 eV. The first transition at that point whose mean Kane energy is 1 eV or more lies 1.24 eV higher.", "Direct absorption that is under 1 per μm, but can still matter in a thick piece, begins at the least direct gap of 7.45 eV.", "The polarisations' onsets lie close together: their spread, from where one reaches 1 per μm to where all do, is 0.07 eV.", "Up to 14 eV, the mean ε₂, smoothed by 0.1 eV, has peaks of 2.0 at 11.1 eV and 1.9 at 12.9 eV."]}, "run_times": {"this_property": ["HSE06 single point (18 atoms, 32 k-points): 14 s on 16 vCPUs (AMD EPYC).", "r²SCAN single point with independent-particle optics (18 atoms, 75 k-points, 163 bands, k·p interpolation between the k-points): 67 s on 4 vCPUs (AMD EPYC).", "r²SCAN single point with independent-particle optics (18 atoms, 75 k-points, 1 k-point for the optics, 63 empty bands): 16 s on 4 vCPUs (AMD EPYC).", "Together these used 9.3 vCPU-minutes."]}}